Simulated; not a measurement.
{"material": "amorphous SiO₂/largely crystalline HfO₂ with an oxide layer of Ra", "family": "dipole layers between amorphous silica and largely crystalline hafnia", "design": {"dopant": "Ra", "codopant": null, "share": 50}, "added_cations_1e14_per_cm2": {"Ra": 7.26}, "method": "Learned potentials made this structure. NEP89 quenched the two films, and PET-MAD relaxed them, and then, with every mass set to 25 u, melted the middle of the stack at 5000 K, held it at 3200 K for 4.5 ps, cooled it to 1400 K in 9 ps and then to 100 K, and relaxed it. r²SCAN at 500 eV (PAW, Γ point, dipole correction) then relaxed it for up to 12 steps, towards 0.12 eV/Å. Atoms tagged 0 stayed where the potentials put them, and those tagged 2 moved as one body. The undoped stacks' and crystalline oxides' values were calculated beforehand in the DFT code, with the same PAW files. A threshold shift is the vacuum step of a blank, which is the same stack with a layer of HfO₂, less this stack's.", "check_against_measurements": "This method missed its check: for six elements, differences between mean shifts were 0.32 V off, where 0.25 was allowed and predicting no change gives 0.44. That supports a large change's direction, and not its size. The other quantities are unchecked. No measured shift was compared for Ra.", "limits": "There is no silicon channel, gate metal or fixed charge, and the layer was put at the interface by hand. The potentials have no explicit long-range electrostatics. PET-MAD's energies favour large dipoles more than r²SCAN's do, so it probably exaggerates differences between layers. The slab's free faces can set its gap. The melt's height is fixed by an assumed volume for each oxide, which the added thickness mostly repeats.", "note": "This is one small glass. Its step scatters from glass to glass by 0.6 to 1.2 V, depending on the layer, so only the mean of many is a prediction. A state's shares are as the DFT code divides it among the atoms, and another division would give other shares.", "zero_of_the_shifts": "The blank only adds HfO₂ to HfO₂, which should shift nothing, yet its vacuum step lies 0.26 ± 0.05 V from that of the stack with no layer, for an unknown cause. So the zero of these shifts is unsure by about that much, and those from the blank were mostly more negative than the measured ones.", "threshold_shift_of_all_cells_V": {"mean": -1.057, "standard_error": 0.083, "cells": 127, "mean_from_the_stack_with_no_layer": -0.793}, "r2SCAN": {"vacuum_step_hafnia_less_silica_eV": -0.939, "slab_gap_eV": 2.375, "highest_filled_state_shares": {"O": 0.93, "Si": 0.02, "Hf": 0.0, "Ra": 0.05}, "lowest_empty_state_shares": {"O": 0.45, "Si": 0.01, "Hf": 0.04, "Ra": 0.5}, "threshold_shift_V": -0.989, "largest_force_left_eV_per_angstrom": 0.102, "dopants": {"Ra": {"effective_coordination_number": 5.62, "oxygen_bond_angstrom": 2.765, "share_of_its_oxygens_on_Si": 0.43, "share_of_its_oxygens_on_Hf": 0.66}}, "Si_O_Si_bridges": 45, "oxygens_on_one_Si": 7, "O_O_bonds": 0}, "structure_from_the_learned_potentials": {"cell_angstrom": [10.5, 10.5, 30.0], "elements": "O O O O Si O O Si Si Si O O Si O O O O Si Si O O O O O Si Si O Si O O O O O Si Si Si O Si Si Si Si O O O O O O Si O O O O O O O O O O Si Si Si O O Si O O Si O O O Si O O O O O Hf O O Hf O O O O Hf O O O O O O O Hf O Hf O Hf O O Hf O O Hf Hf Hf Hf O Hf Hf O O Hf O O Hf O O O O O O Hf Hf O Hf O O O O O Hf Hf Hf O O Hf O Hf O O Hf O O O Ra Ra O O O Ra O O O O Ra Ra Ra Ra Ra O", "tags": "1011010000011000100100010110010101111111100011011001010111101110100100012111122221221221111122111222111211122112121221212111211212122222122112221111111111111111", "positions_angstrom": [[9.792, 1.607, 11.204], [8.428, 9.501, 7.382], [1.091, 2.725, 9.64], [1.803, 5.59, 10.549], [6.46, 1.243, 5.905], [9.775, 5.931, 9.699], [7.334, 5.438, 5.622], [0.918, 10.482, 6.42], [5.293, 10.36, 8.15], [8.407, 6.592, 6.081], [3.147, 2.494, 5.988], [3.572, 6.586, 12.201], [7.863, 7.706, 11.298], [2.041, 4.934, 5.959], [6.105, 4.55, 7.872], [6.341, 0.931, 7.498], [4.816, 10.366, 9.75], [0.314, 2.493, 8.232], [7.405, 8.448, 8.077], [2.04, 10.405, 9.815], [0.814, 1.424, 7.142], [8.409, 8.034, 5.25], [5.873, 8.886, 7.689], [9.946, 4.128, 11.475], [0.693, 5.272, 6.826], [3.008, 8.039, 12.739], [4.642, 2.376, 13.665], [3.574, 0.929, 6.034], [9.287, 2.164, 8.625], [4.46, 5.2, 10.1], [3.861, 0.274, 7.509], [1.464, 2.683, 12.248], [2.281, 0.068, 5.522], [0.83, 9.488, 9.23], [3.412, 10.45, 10.667], [3.253, 5.314, 11.215], [6.769, 8.201, 12.328], [0.803, 6.441, 9.582], [9.106, 1.06, 9.826], [10.288, 7.701, 13.22], [3.13, 2.4, 12.884], [7.872, 6.982, 7.573], [10.147, 10.115, 5.471], [5.003, 0.852, 5.235], [7.501, 1.157, 10.076], [7.833, 6.017, 11.349], [0.218, 3.897, 7.491], [6.943, 2.71, 10.439], [9.889, 10.176, 9.569], [9.927, 5.966, 6.055], [1.153, 6.205, 8.054], [9.726, 8.525, 14.499], [7.592, 0.254, 5.245], [3.451, 9.127, 11.614], [3.555, 4.084, 7.999], [5.478, 2.832, 9.702], [2.33, 1.939, 14.285], [9.413, 7.982, 11.866], [0.389, 2.821, 11.12], [6.264, 4.364, 6.24], [8.849, 4.978, 10.607], [0.948, 8.021, 9.886], [7.882, 3.919, 9.866], [4.898, 4.13, 8.913], [6.934, 2.785, 12.017], [6.743, 2.852, 5.791], [3.355, 4.049, 6.373], [3.444, 4.029, 12.193], [0.94, 9.397, 7.624], [4.732, 4.597, 5.685], [8.635, 9.6, 5.773], [7.612, 8.319, 9.744], [4.559, 9.557, 22.949], [8.754, 5.999, 19.067], [8.384, 9.074, 18.842], [0.671, 1.149, 20.606], [5.429, 8.074, 15.311], [7.328, 0.81, 24.709], [2.03, 9.555, 22.743], [0.788, 2.557, 24.331], [7.328, 7.813, 24.721], [3.723, 8.421, 14.142], [7.328, 4.306, 24.715], [4.884, 4.311, 24.757], [9.567, 2.481, 20.655], [4.884, 7.805, 24.76], [4.563, 2.559, 22.944], [8.683, 7.766, 21.088], [9.524, 2.477, 18.616], [8.577, 4.161, 21.147], [0.901, 6.121, 18.958], [6.186, 4.676, 19.874], [6.033, 2.558, 24.338], [9.806, 9.556, 22.952], [7.442, 5.926, 20.644], [4.972, 8.249, 17.225], [10.24, 4.598, 18.232], [4.886, 0.81, 24.76], [7.279, 6.066, 22.76], [6.031, 9.557, 24.341], [2.336, 1.998, 18.595], [3.392, 7.967, 21.071], [0.591, 1.092, 18.234], [0.783, 6.058, 24.334], [2.23, 2.591, 20.552], [1.875, 9.688, 20.557], [0.603, 3.787, 20.139], [3.445, 7.807, 23.229], [6.027, 6.058, 24.341], [3.18, 4.337, 21.017], [0.447, 9.711, 18.916], [8.692, 7.809, 23.242], [4.813, 6.126, 15.381], [7.278, 9.559, 22.756], [2.316, 6.255, 20.461], [4.562, 6.059, 22.941], [10.14, 4.311, 24.762], [3.036, 9.589, 18.976], [2.081, 7.81, 24.707], [8.356, 0.832, 21.004], [9.808, 6.061, 22.948], [4.579, 8.381, 19.249], [7.414, 9.368, 20.517], [5.778, 10.082, 19.671], [3.448, 4.308, 23.226], [3.279, 0.901, 21.119], [3.602, 6.533, 18.939], [2.034, 2.56, 22.743], [6.26, 7.562, 20.188], [2.081, 4.304, 24.7], [9.183, 6.674, 15.628], [3.45, 0.808, 23.226], [8.696, 4.31, 23.241], [10.141, 0.809, 24.76], [9.81, 2.561, 22.948], [0.786, 9.555, 24.333], [0.914, 7.887, 20.68], [8.698, 0.809, 23.238], [2.081, 0.805, 24.697], [8.883, 4.895, 16.532], [9.95, 7.787, 19.24], [2.032, 6.064, 22.747], [10.139, 7.806, 24.765], [7.283, 2.563, 22.754], [8.447, 9.972, 16.364], [6.287, 5.397, 17.436], [0.157, 1.014, 16.382], [1.386, 7.96, 12.931], [5.996, 10.027, 15.14], [6.178, 0.258, 12.601], [7.334, 7.333, 15.626], [10.112, 6.169, 13.872], [1.029, 4.374, 16.818], [3.516, 1.217, 11.669], [2.335, 6.741, 16.548], [5.849, 4.776, 13.27], [0.092, 3.099, 14.672], [5.824, 2.183, 20.475], [3.886, 1.141, 16.053], [10.086, 7.549, 17.123]]}, "structure_after_r2SCAN": {"cell_angstrom": [10.5, 10.5, 30.0], "elements": "O O O O Si O O Si Si Si O O Si O O O O Si Si O O O O O Si Si O Si O O O O O Si Si Si O Si Si Si Si O O O O O O Si O O O O O O O O O O Si Si Si O O Si O O Si O O O Si O O O O O Hf O O Hf O O O O Hf O O O O O O O Hf O Hf O Hf O O Hf O O Hf Hf Hf Hf O Hf Hf O O Hf O O Hf O O O O O O Hf Hf O Hf O O O O O Hf Hf Hf O O Hf O Hf O O Hf O O O Ra Ra O O O Ra O O O O Ra Ra Ra Ra Ra O", "tags": "1011010000011000100100010110010101111111100011011001010111101110100100012111122221221221111122111222111211122112121221212111211212122222122112221111111111111111", "positions_angstrom": [[9.829, 1.604, 11.186], [8.428, 9.501, 7.382], [1.104, 2.736, 9.617], [1.807, 5.62, 10.53], [6.46, 1.243, 5.905], [9.78, 5.971, 9.678], [7.334, 5.438, 5.622], [0.918, 10.482, 6.42], [5.293, 10.36, 8.15], [8.407, 6.592, 6.081], [3.147, 2.494, 5.988], [3.589, 6.694, 12.126], [7.822, 7.711, 11.295], [2.041, 4.934, 5.959], [6.105, 4.55, 7.872], [6.341, 0.931, 7.498], [4.816, 10.435, 9.728], [0.314, 2.493, 8.232], [7.405, 8.448, 8.077], [2.026, 10.458, 9.781], [0.814, 1.424, 7.142], [8.409, 8.034, 5.25], [5.873, 8.886, 7.689], [9.938, 4.14, 11.428], [0.693, 5.272, 6.826], [3.018, 8.145, 12.66], [4.712, 2.415, 13.534], [3.574, 0.929, 6.034], [9.287, 2.164, 8.625], [4.472, 5.232, 10.07], [3.861, 0.274, 7.509], [1.488, 2.74, 12.199], [2.281, 0.068, 5.522], [0.83, 9.512, 9.231], [3.402, 10.549, 10.629], [3.266, 5.394, 11.187], [6.739, 8.157, 12.367], [0.806, 6.468, 9.576], [9.112, 1.063, 9.83], [10.311, 7.809, 13.09], [3.181, 2.535, 12.852], [7.872, 6.982, 7.573], [10.147, 10.115, 5.471], [5.003, 0.852, 5.235], [7.511, 1.181, 10.052], [7.832, 6.026, 11.312], [0.218, 3.897, 7.491], [6.997, 2.757, 10.395], [9.876, 10.17, 9.556], [9.927, 5.966, 6.055], [1.153, 6.205, 8.054], [9.767, 8.684, 14.327], [7.592, 0.254, 5.245], [3.486, 9.221, 11.548], [3.555, 4.084, 7.999], [5.5, 2.852, 9.705], [2.411, 2.268, 14.288], [9.383, 8.043, 11.76], [0.4, 2.836, 11.098], [6.264, 4.364, 6.24], [8.85, 4.999, 10.562], [0.974, 8.044, 9.865], [7.904, 3.963, 9.761], [4.898, 4.13, 8.913], [7.06, 2.873, 11.962], [6.743, 2.852, 5.791], [3.355, 4.049, 6.373], [3.434, 4.134, 12.175], [0.94, 9.397, 7.624], [4.732, 4.597, 5.685], [8.635, 9.6, 5.773], [7.566, 8.328, 9.738], [4.622, 9.844, 22.734], [8.786, 6.312, 18.843], [8.494, 9.392, 18.629], [0.731, 1.442, 20.441], [5.533, 8.209, 15.107], [7.391, 1.098, 24.493], [2.093, 9.842, 22.528], [0.851, 2.844, 24.116], [7.39, 8.1, 24.505], [3.688, 8.573, 14.069], [7.39, 4.593, 24.5], [4.947, 4.598, 24.542], [9.62, 2.752, 20.462], [4.947, 8.092, 24.545], [4.626, 2.846, 22.729], [8.77, 8.063, 20.887], [9.553, 2.746, 18.424], [8.658, 4.463, 20.946], [0.951, 6.376, 18.817], [6.255, 4.958, 19.685], [6.096, 2.845, 24.122], [9.869, 9.844, 22.736], [7.506, 6.21, 20.412], [4.989, 8.424, 17.005], [10.254, 4.867, 18.069], [4.949, 1.097, 24.545], [7.342, 6.353, 22.544], [6.094, 9.844, 24.126], [2.388, 2.259, 18.394], [3.476, 8.265, 20.858], [0.628, 1.38, 18.049], [0.845, 6.345, 24.118], [2.286, 2.867, 20.329], [1.982, 9.968, 20.322], [0.658, 4.042, 19.957], [3.508, 8.095, 23.013], [6.09, 6.346, 24.126], [3.254, 4.604, 20.823], [0.53, 10.006, 18.756], [8.755, 8.096, 23.027], [4.875, 6.279, 15.174], [7.34, 9.846, 22.54], [2.392, 6.529, 20.247], [4.625, 6.347, 22.726], [10.203, 4.598, 24.547], [3.122, 9.84, 18.718], [2.144, 8.098, 24.492], [8.415, 1.106, 20.811], [9.871, 6.348, 22.732], [4.672, 8.632, 19.011], [7.487, 9.657, 20.272], [5.858, 10.36, 19.424], [3.511, 4.596, 23.01], [3.349, 1.172, 20.914], [3.696, 6.761, 18.774], [2.097, 2.847, 22.528], [6.34, 7.862, 19.997], [2.144, 4.592, 24.485], [9.244, 6.877, 15.516], [3.512, 1.095, 23.011], [8.758, 4.597, 23.025], [10.204, 1.096, 24.545], [9.873, 2.848, 22.733], [0.849, 9.842, 24.117], [1.01, 8.179, 20.484], [8.761, 1.096, 23.022], [2.144, 1.093, 24.481], [8.905, 5.096, 16.387], [10.042, 8.073, 19.042], [2.094, 6.351, 22.532], [10.202, 8.093, 24.549], [7.346, 2.851, 22.538], [8.517, 10.194, 16.121], [6.278, 5.54, 17.216], [0.311, 1.18, 16.206], [1.395, 8.076, 12.767], [6.054, 10.147, 15.004], [6.109, 0.378, 12.495], [7.406, 7.524, 15.568], [10.167, 6.294, 13.761], [1.042, 4.623, 16.697], [3.487, 1.322, 11.603], [2.448, 6.879, 16.39], [5.867, 4.875, 13.149], [0.137, 3.348, 14.533], [5.868, 2.481, 20.293], [3.701, 0.87, 15.88], [10.198, 7.777, 16.952]]}, "run_times": ["melt and quench of 2 cells with the learned potential PET-MAD, 64 runs (160 atoms): 1,939 to 7,159 s each on 4 vCPUs (AMD EPYC, Intel Xeon).", "r²SCAN relaxation, 127 runs (160 atoms): 325 to 2,593 s each on 16 vCPUs (AMD EPYC, Intel Xeon).", "HSE06 single point, 4 runs (160 atoms): 514 to 801 s each on 16 vCPUs (AMD EPYC, Intel Xeon)."]}